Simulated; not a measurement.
{"formula": "Li2ZnAt4", "space_group": "I-42m", "property": "orbital make-up of the electronic states", "method": {"name": "r²SCAN+rVV10, with Löwdin's projections of the states", "program": "our DFT code", "known_error": "In our tests on 61 crystals, our DFT code and VASP agreed within 0.05 eV on a centre and 1 point on a share nine times in ten, but another choice of orbitals often changes a share by 10 to 60% of itself, and typically moves a centre by 0.1 eV, or by 0.3 for an early metal's d and 0.7 for a metal's p."}, "notes": ["Our DFT code projects the states on free atoms' orbitals, made orthogonal by Löwdin's method, and our own script averages over energy, so counts and shares are approximate.", "A shell's centre is the mean energy of the middle 80% of its filled states, over all its element's atoms, and its marks are the means around their 10% and 90% points. Its count includes its share of the bonds, so a formally empty shell has one too.", "In our tests against measurement (in arXiv:1505.05245 and arXiv:2007.11150), r²SCAN put the d states of Zn and Cd 1.6 to 3.2 eV too high.", "Energies are from the valence-band top, and states are counted down to −17 eV. A shell may have gaps between its marks, so its centre is a mean and needn't be a level. Weight in a distant band can pull a mark far out, and the centre too.", "The shares of the highest filled and the lowest empty state are means over any states that are degenerate with them. Those within 0.3 eV can differ, since a flatter band nearby can outweigh that state.", "These states are calculated without spin–orbit coupling, which would split At 6p.", "The remaining notes are on the crystal's structure and ground state.", "Nearly all the compounds of At from which the hull is built are copies of like elements' compounds, so a missing competing phase is likelier than usual.", "Spin–orbit coupling, left out unless a result names it, is strong in At. In our r²SCAN tests it raised four astatides' formation energies by 0.2 eV per At atom, lowered KAtF₄'s by as much, and narrowed the astatides' gaps by up to 0.9 eV.", "The gap in r²SCAN+rVV10 is typically 20 to 30% too narrow, by our tests.", "With spin–orbit coupling a gap in r²SCAN+rVV10 is usually too narrow, so it needn't be nearer the real one than the gap without."], "caution": "Some of these results are doubtful; see the notes after them.", "structure": {"cell": {"a": 6.479, "c": 12.403}, "sites": [["Li", "4d", 0, 0.5, 0.25], ["Zn", "2a", 0, 0, 0], ["At", "8i", 0.2514, 0.2514, 0.1163]], "relaxed_in": "r²SCAN+rVV10", "starting_structure": "a guess, made by putting other elements into another crystal's structure, with its cell estimated from like compounds, by learned potentials and a fit to DFT's volumes"}, "values": {"filled_shells": {"Zn 3d": {"electrons_per_atom": 10.0, "centre_eV": -6.23, "lower_mark_eV": -6.3, "upper_mark_eV": -6.2}, "At 6p": {"electrons_per_atom": 5.6, "centre_eV": -1.32, "lower_mark_eV": -2.8, "upper_mark_eV": -0.3}}, "shares_within_0.3_eV_of_the_valence_band_top_percent": {"At 6p": 98, "Zn 3d": 1, "the rest": 1}, "shares_within_0.3_eV_of_the_conduction_band_bottom_percent": {"At 6p": 25, "the rest": 75}, "shares_of_the_highest_filled_state_percent": {"At 6p": 98, "Zn 3d": 1, "the rest": 1}, "shares_of_the_lowest_empty_state_percent": {"At 6p": 21, "the rest": 79}}, "ground_state": {"method": "r²SCAN+rVV10", "program": "our DFT code", "energy_above_hull_meV_per_atom": 14, "magnetic_order": "none"}, "notes_on_the_results": {"notes": ["The rest of the states lies in shells that aren't named, such as most elements' outer s, or in no orbital, as between the atoms. At the conduction-band bottom it is so large that the named shells are a poor description. Most metals' empty p shells aren't projected on, so their neighbours' counts and shares take in part of that weight.", "The remaining notes are on the crystal's structure and ground state.", "Another structure of this formula, one built by analogy with a form of Li₂ZnI₄, in space group Pnma, lies 10 meV per atom below the crystal."]}, "run_times": {"this_property": ["Our DFT code, r²SCAN+rVV10 single point with density of states (7 atoms, 5×5×5 k-mesh, 10×10×10 k-mesh for the density of states): 24 s on 16 vCPUs (Intel Xeon)."]}}